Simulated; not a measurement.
{"capacitor": "A film of wurtzite Al₀.₆₇Sc₀.₃₃N (0001), 8 cation planes thick, at the polar bulk's lattice, between Ir(111) electrodes", "model": "It's a periodic stack at 0 K, which starts as one domain with abrupt, coherent interfaces, though the search may move their outermost anions. One slab of the electrode joins the film's top to the next image's bottom, which shorts the capacitor. The cell's area is 27.6 Å², each plane has 3 of the film's cations, and the electrodes are strained onto it. The alloy is one ordered arrangement, with the same composition in every layer, and its rarer cations in zigzag chains of neighbours across the film, so its gap can differ from a random alloy's. Unless a change is named, the film starts stoichiometric, in whole bilayers. Polarisation is counted from the flat, layered form's, so it points to the metal-polar face.", "method": "Plane-wave PAW DFT in VASP 6.6.1 at 520 eV, with 6 irreducible k-points, Gaussian smearing of 0.15 eV and no spin. For each face the learned potential PET-MAD proposed structures, from a basin-hopping search of the registry and the outermost atoms' places, at one orientation of the electrode. Where it found several low ones, they were ranked by three DFT steps each, in a film of 6 cation planes whose middle was held as in the bulk. The whole stack's atoms and its third cell vector were then relaxed in r²SCAN+rVV10, with PET-MAD proposing the steps. Every other method is a single point on that structure. A barrier is the distance from the Fermi level to the film's band edge, extrapolated to its outermost cations along the straight line of the electrostatic potential at its middle's atoms, whose slope is the field. In a polar (001) fluorite that line is fitted with a tail from each face, which falls to 31% a plane, so its field is the one that the middle would have without the faces' distortions. r²SCAN+rVV10's edges are those of a crystal that repeats the film's middle, on a Γ-centred mesh and without spin–orbit coupling. Each other method's edges are those, moved by its difference from r²SCAN+rVV10 in the bulk. r²SCAN+rVV10, PBEsol, LDA and RPBE, whose gaps are too small, are each self-consistent in the whole stack, as is TASK, whose gap is wider. The values with HSE06's edges keep r²SCAN+rVV10's potential and Fermi level in the stack. The polarisation is the Berry phase of the crystal that repeats the middle, and the displacement field adds the electrons' response to the film's field, by PBEsol's optical permittivity. A layer's offset is null where it lacks a fifth or more of the bulk's anions. A contact is a pair within 1.2 times the sum of its covalent radii, and isn't a bond where anions lie between two metals.", "known_errors": "These ideal interfaces miss our marks against measured ones, which are rough, oxidised and full of defects. Our 52 barriers with HSE06's edges are a mean of 0.6 eV (28%) off, counting three that we couldn't calculate as wholly wrong, and their changes between electrodes 0.47 eV (94%), with 71% of signs right. In GaN the Fermi level always came out too near the valence band, by up to 1.2 eV. In our own tests, HSE06 in the whole stack differed from its edges alone by a mean of 0.15 eV, and by up to 0.7 (25%). An electrode twice as thick moved two stacks' barriers by up to 0.07 eV (3%), and Quantum ESPRESSO matched VASP's PBEsol barriers to a mean of 0.01 eV (under 1%). The barriers' changes on switching also miss our mark. Eight are a mean of 0.7 eV (130%) from measured ones, which is worse than guessing no change. SrRuO₃'s screening length on BaTiO₃ is 2.1 and 3.4 times two measured ones. An electrode twice as thick moved two stacks' changes by 0.05 eV (14 and 10%). Faces of nearly the same energy can have very different barriers, and the search can miss a lower one. Between HfO₂, Hf₀.₅Zr₀.₅O₂ and ZrO₂ on one electrode, beyond the usual shift between those films, 30% of the barriers differed by over 0.25 eV (14% of their mean), and the worst by 2.5 eV, which can reverse the change on switching. So such a difference may come from the face that was found, and not from the film or electrode.", "the_film's_bulk": {"lattice": "stress-free", "atoms_in_its_cell": 12, "that_cell's_r²SCAN+rVV10_edges_A": [5.636, 5.657, 4.96], "angles_deg": [90.0, 90.0, 119.9], "gaps_eV": {"r²SCAN+rVV10": 3.28, "PBEsol": 2.8, "LDA": 2.75, "RPBE": 2.94, "TASK": 3.93, "HSE06": 4.2}, "the_polar_phase's_r²SCAN+rVV10_polarisation_across_the_film_uC_per_cm2": 106.3, "its_PBEsol_optical_permittivity": 5.7}, "the_electrodes": {"crystal": "fcc Ir", "face": "Ir(111)", "r²SCAN+rVV10_bulk_a_b_c_A": [3.847, 3.847, 3.847], "principal_strains_to_fit_the_film_percent": [4.1, 3.6], "atomic_planes": 5, "atoms_in_its_first_plane": {"Ir": 4}}, "on_switching": {"about": "The downward state is the upward one inverted. Each polarity has its own lowest interfaces, so these include any change in their bonding or registry, which a real electrode may not follow. The effective screening length is ε₀ times the barrier's change over the displacement field's, and is negative where that bonding outweighs the imperfect screening."}, "polarised_upwards": {"outcome": "It stays polar, with 102% of the bulk's polarisation across its middle.", "between_the_outermost_cation_planes_A": 17.48, "barriers_at_the_bottom_and_top_eV": {"HSE06's edges on r²SCAN+rVV10's line-up": {"for_electrons": [1.91, 2.35], "for_holes": [2.32, 1.89]}, "r²SCAN+rVV10": {"for_electrons": [1.57, 2.01], "for_holes": [1.75, 1.31]}, "PBEsol": {"for_electrons": [1.27, 1.69], "for_holes": [1.57, 1.15]}, "LDA": {"for_electrons": [1.24, 1.63], "for_holes": [1.55, 1.15]}, "RPBE": {"for_electrons": [1.37, 1.79], "for_holes": [1.61, 1.18]}, "TASK": {"for_electrons": [2.01, 2.47], "for_holes": [1.96, 1.5]}, "PBEsol_on_a_finer_k-mesh": {"for_electrons": [1.26, 1.69], "for_holes": [1.58, 1.15]}}, "r²SCAN+rVV10_in_the_middle": {"upward_polarisation_of_its_structure_at_no_field_uC_per_cm2": 108.8, "upward_displacement_field_uC_per_cm2": 110.1, "strain_across_the_film_percent": 0.2}, "r²SCAN+rVV10_cation_planes_from_the_bottom": {"height_A": [0.0, 2.5, 4.99, 7.48, 9.96, 12.45, 14.95, 17.48], "cations'_offset_above_their_layer's_anions_A": [0.48, 0.52, 0.52, 0.52, 0.51, 0.52, 0.53, 0.55], "that_offset_in_the_bulk_A": [0.5, 0.5, 0.5, 0.5, 0.5, 0.5, 0.5, 0.5], "states_at_the_Fermi_level_per_eV_and_cation": [0.031, 0.0033, 0.00037, 7.9e-05, 0.00022, 0.0009, 0.0097, 0.034], "cations'_mean_Bader_charge_e": [2.21, 2.23, 2.23, 2.23, 2.23, 2.23, 2.23, 2.17]}, "r²SCAN+rVV10_interfaces": {"bottom": {"outermost_cations_to_the_electrode's_first_plane_A": 2.52, "that_plane's_buckling_A": 0.1, "outermost_non-metals'_heights_beyond_those_cations_A": {"N": [0.29, 0.47, 0.68]}, "contacts_from_the_film_to_the_electrode": [{"pair": "N–Ir", "per_nm2": 14.5, "shortest_and_mean_A": [2.1, 2.21]}, {"pair": "Sc–Ir", "per_nm2": 14.5, "shortest_and_mean_A": [2.62, 3.19]}, {"pair": "Al–Ir", "per_nm2": 14.5, "shortest_and_mean_A": [2.83, 2.97]}], "Bader_charge_of_the_electrode's_nearer_half_e_per_nm2": 1.21, "outermost_non-metals'_mean_Bader_charges_e": {"N": -1.85}, "search": "PET-MAD relaxed 192 structures, and DFT tried 4. In J/m² over the chosen one they had 0.01, 0.00, 0.17, 0.22 in r²SCAN+rVV10, roughly, and -0.01, 0.00, 0.21, 0.25 on PET-MAD."}, "top": {"outermost_cations_to_the_electrode's_first_plane_A": 2.4, "that_plane's_buckling_A": 0.17, "outermost_non-metals'_heights_beyond_those_cations_A": {"N": [-0.66, -0.66, -0.33]}, "contacts_from_the_film_to_the_electrode": [{"pair": "Al–Ir", "per_nm2": 14.5, "shortest_and_mean_A": [2.55, 2.77]}, {"pair": "Sc–Ir", "per_nm2": 14.5, "shortest_and_mean_A": [2.66, 3.2]}], "Bader_charge_of_the_electrode's_nearer_half_e_per_nm2": -5.16, "outermost_non-metals'_mean_Bader_charges_e": {"N": -2.18}, "search": "PET-MAD relaxed 192 structures, and DFT tried 4. In J/m² over the chosen one they had 0.01, 0.00, 0.02, 0.08 in r²SCAN+rVV10, roughly, and -0.01, 0.00, 0.02, 0.05 on PET-MAD."}}, "r²SCAN+rVV10_structure": {"formula": "N24Sc8Al16Ir20", "cell_A": [[5.636, 0.0, 0.0], [-2.818, 4.905, 0.0], [-1.069, -0.244, 31.029]], "atoms_x_y_z_A": "Ir 2.53 2.59 -4.69; Ir -0.33 2.72 -4.64; Ir 3.84 0.21 -4.64; Ir 0.96 0.22 -4.61; Ir 2.34 4.15 -2.55; Ir 1.10 1.90 -2.55; Ir 4.05 1.80 -2.51; Ir -0.47 4.46 -2.46; N 1.75 3.06 -0.68; N 4.54 1.77 -0.47; N -0.75 4.85 -0.29; Sc 5.59 0.00 -0.08; Al -0.01 3.19 0.03; Al 2.80 1.63 0.05; N 0.10 3.05 1.91; N 2.88 1.74 1.93; N 2.66 4.85 2.11; Sc -0.88 4.84 2.43; Al 4.67 1.62 2.52; Al 1.86 3.18 2.55; N 4.60 1.73 4.40; N 1.78 3.08 4.42; N -0.80 4.85 4.59; Sc 2.74 4.86 4.93; Al 2.82 1.63 5.01; Al 0.00 3.17 5.02; N 0.08 3.07 6.89; N 2.90 1.73 6.89; N 2.67 4.85 7.10; Sc -0.88 4.85 7.42; Al 1.86 3.17 7.50; Al 4.67 1.63 7.51; N 1.78 3.06 9.38; N 4.59 1.73 9.39; N -0.80 4.85 9.58; Sc 2.74 4.85 9.89; Al 0.00 3.17 10.00; Al 2.82 1.63 10.00; N 0.08 3.07 11.88; N 2.89 1.73 11.88; N 2.66 4.85 12.03; Sc -0.90 4.85 12.39; Al 4.68 1.62 12.48; Al 1.86 3.18 12.48; N 4.61 1.71 14.36; N 1.79 3.09 14.36; N -0.82 4.85 14.55; Sc 2.74 4.85 14.94; Al 0.00 3.17 14.95; Al 2.82 1.63 14.95; N 0.09 3.06 16.82; N 2.91 1.73 16.82; N 2.65 4.85 17.16; Sc -0.85 4.85 17.44; Al 4.67 1.66 17.51; Al 1.86 3.14 17.51; Ir 2.78 4.88 19.78; Ir 4.18 2.42 19.90; Ir 1.39 2.42 19.91; Ir 0.00 4.88 19.95; Ir -0.06 1.56 22.02; Ir -1.45 4.08 22.03; Ir 1.43 4.04 22.04; Ir 2.77 1.61 22.05; Ir -0.02 3.23 24.17; Ir 1.36 0.77 24.20; Ir 4.18 0.77 24.21; Ir 2.81 3.22 24.21"}}, "run_times": ["r²SCAN+rVV10 relaxation of the film's bulk crystal in VASP (12 atoms): 1,844 s on 32 vCPUs (AMD EPYC).", "r²SCAN+rVV10, PBEsol, LDA, RPBE, TASK band edges of the film's bulk crystal in VASP (12 atoms): 82 s on 32 vCPUs (Intel Xeon).", "HSE06 band edges of the film's bulk crystal in VASP (12 atoms): 927 s on 32 vCPUs (AMD EPYC).", "r²SCAN+rVV10 Berry phases and PBEsol optical permittivity of the film's bulk crystal in VASP (12 atoms): 672 s on 32 vCPUs (AMD EPYC).", "r²SCAN+rVV10 relaxation of an electrode's bulk crystal in VASP (4 atoms): 359 s on 16 vCPUs (AMD EPYC).", "search for an interface's structure with the learned potential PET-MAD, 2 runs (44 atoms): 215 to 246 s each on 32 vCPUs (AMD EPYC).", "first relaxation of a capacitor with the learned potential PET-MAD, 8 runs (56 to 68 atoms): 11 to 42 s each on 8 vCPUs (AMD EPYC, Intel Xeon).", "r²SCAN+rVV10 relaxation of a capacitor in VASP, with steps from PET-MAD, 8 runs (56 to 68 atoms): 566 to 1,901 s each on 32 vCPUs (AMD EPYC, Intel Xeon).", "r²SCAN+rVV10 single point of a capacitor in VASP, with Bader charges by critic2 (68 atoms): 469 s on 32 vCPUs (AMD EPYC).", "PBEsol, LDA, RPBE single points of a capacitor in VASP (68 atoms): 487 s on 32 vCPUs (AMD EPYC).", "PBEsol single point of a capacitor in VASP (68 atoms): 371 s on 32 vCPUs (AMD EPYC).", "r²SCAN+rVV10 single point of a capacitor with spin in VASP (68 atoms): 1,122 s on 32 vCPUs (Intel Xeon).", "TASK single point of a capacitor in VASP (68 atoms): 492 s on 32 vCPUs (Intel Xeon).", "r²SCAN+rVV10 band edges and Berry phase of a crystal that repeats the film's middle in VASP (12 atoms): 836 s on 32 vCPUs (AMD EPYC)."]}